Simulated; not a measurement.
{"formula": "Rb2ZnP2Se6", "space_group": "P-1", "property": "infrared spectrum", "method": {"name": "r²SCAN+rVV10, from the harmonic vibrations at Γ and the Born charges, with the response to a field in r²SCAN", "program": "dft", "known_error": "In our tests of r²SCAN on 200 measured infrared and Raman lines of 41 crystals, half of the frequencies were within 1.6% and nine in ten within 7%, soft ones worst, but no intensity was compared with a measurement."}, "notes": ["By symmetry, the optical modes are 33Ag, seen in Raman spectra alone; and 30Au, seen in infrared spectra alone.", "Only a few kinds of bond are examined in naming a mode's motion, so it may also stretch others.", "The lines are at their harmonic, transverse frequencies. Stability away from Γ wasn't calculated. Intensities are areas, averaged over directions and for a mole of the formula as it's written. A relative one has the largest as 100, and is null where symmetry forbids the line. Only the main shares of the kinetic energy are given.", "The remaining notes are on the crystal's structure and ground state.", "The gap in r²SCAN+rVV10 is typically 20 to 30% too narrow, by our tests."], "structure": {"cell": {"a": 7.59, "b": 7.443, "c": 12.711, "alpha": 105.68, "beta": 96.37, "gamma": 111.12}, "sites": [["Rb", "2i", 0.0888, 0.2364, 0.4076], ["Rb", "2i", 0.2035, 0.401, 0.1043], ["Zn", "2i", 0.4478, 0.0215, 0.7501], ["P", "2i", 0.3449, 0.8793, 0.9704], ["P", "2i", 0.4138, 0.829, 0.4592], ["Se", "2i", 0.1247, 0.7453, 0.3662], ["Se", "2i", 0.2074, 0.0103, 0.8663], ["Se", "2i", 0.2389, 0.8974, 0.1267], ["Se", "2i", 0.3244, 0.5832, 0.8806], ["Se", "2i", 0.4194, 0.7101, 0.6007], ["Se", "2i", 0.4062, 0.2553, 0.6539]], "relaxed_in": "r²SCAN+rVV10", "starting_structure": "a calculated one from the Materials Cloud three-dimensional crystals database, as copied in the data set Massive Atomic Diversity"}, "values": {"infrared_active_lines": 30, "strongest_line_cm-1": 435, "its_intensity_km_per_mol": 362, "total_intensity_km_per_mol": 1431, "highest_polar_longitudinal_frequency_cm-1": 496, "lines": [{"frequency_cm-1": 31, "symmetry": "Ag", "relative_intensity": null, "raman_active": true, "kinetic_energy": "Se 75%, Rb 17%"}, {"frequency_cm-1": 35, "symmetry": "Au", "relative_intensity": 0, "raman_active": false, "kinetic_energy": "Se 49%, Rb 45%"}, {"frequency_cm-1": 41, "symmetry": "Au", "relative_intensity": 0, "raman_active": false, "kinetic_energy": "Se 57%, Rb 35%"}, {"frequency_cm-1": 44, "symmetry": "Ag", "relative_intensity": null, "raman_active": true, "kinetic_energy": "Se 75%, Rb 18%"}, {"frequency_cm-1": 49, "symmetry": "Ag", "relative_intensity": null, "raman_active": true, "kinetic_energy": "Se 81%"}, {"frequency_cm-1": 50, "symmetry": "Ag", "relative_intensity": null, "raman_active": true, "kinetic_energy": "Se 59%, Rb 20%, Zn 20%"}, {"frequency_cm-1": 52, "symmetry": "Au", "relative_intensity": 3, "raman_active": false, "kinetic_energy": "Rb 54%, Se 36%"}, {"frequency_cm-1": 54, "symmetry": "Ag", "relative_intensity": null, "raman_active": true, "kinetic_energy": "Rb 79%, Se 18%"}, {"frequency_cm-1": 57, "symmetry": "Ag", "relative_intensity": null, "raman_active": true, "kinetic_energy": "Rb 57%, Se 29%"}, {"frequency_cm-1": 58, "symmetry": "Ag", "relative_intensity": null, "raman_active": true, "kinetic_energy": "Rb 52%, Se 42%"}, {"frequency_cm-1": 58, "symmetry": "Au", "relative_intensity": 2, "raman_active": false, "kinetic_energy": "Se 53%, Rb 44%"}, {"frequency_cm-1": 59, "symmetry": "Au", "relative_intensity": 5, "raman_active": false, "kinetic_energy": "Rb 45%, Se 45%"}, {"frequency_cm-1": 60, "symmetry": "Ag", "relative_intensity": null, "raman_active": true, "kinetic_energy": "Rb 73%, Se 23%"}, {"frequency_cm-1": 66, "symmetry": "Au", "relative_intensity": 3, "raman_active": false, "kinetic_energy": "Se 53%, Rb 34%"}, {"frequency_cm-1": 68, "symmetry": "Au", "relative_intensity": 2, "raman_active": false, "kinetic_energy": "Se 63%, Rb 34%"}, {"frequency_cm-1": 69, "symmetry": "Ag", "relative_intensity": null, "raman_active": true, "kinetic_energy": "Rb 48%, Se 42%"}, {"frequency_cm-1": 71, "symmetry": "Au", "relative_intensity": 3, "raman_active": false, "kinetic_energy": "Se 57%, Rb 36%"}, {"frequency_cm-1": 73, "symmetry": "Au", "relative_intensity": 4, "raman_active": false, "kinetic_energy": "Se 53%, Rb 39%"}, {"frequency_cm-1": 74, "symmetry": "Ag", "relative_intensity": null, "raman_active": true, "kinetic_energy": "Rb 78%, Se 18%"}, {"frequency_cm-1": 79, "symmetry": "Ag", "relative_intensity": null, "raman_active": true, "kinetic_energy": "Se 49%, Rb 41%"}, {"frequency_cm-1": 80, "symmetry": "Au", "relative_intensity": 4, "raman_active": false, "kinetic_energy": "Se 60%, Rb 27%"}, {"frequency_cm-1": 80, "symmetry": "Ag", "relative_intensity": null, "raman_active": true, "kinetic_energy": "Rb 59%, Se 39%"}, {"frequency_cm-1": 82, "symmetry": "Au", "relative_intensity": 11, "raman_active": false, "kinetic_energy": "Rb 58%, Se 38%"}, {"frequency_cm-1": 88, "symmetry": "Au", "relative_intensity": 0, "raman_active": false, "kinetic_energy": "Se 65%, Rb 25%"}, {"frequency_cm-1": 91, "symmetry": "Au", "relative_intensity": 1, "raman_active": false, "kinetic_energy": "Se 49%, Rb 41%"}, {"frequency_cm-1": 99, "symmetry": "Ag", "relative_intensity": null, "raman_active": true, "kinetic_energy": "Se 87%"}, {"frequency_cm-1": 102, "symmetry": "Ag", "relative_intensity": null, "raman_active": true, "kinetic_energy": "Se 86%"}, {"frequency_cm-1": 105, "symmetry": "Au", "relative_intensity": 4, "raman_active": false, "kinetic_energy": "Se 73%, Zn 17%"}, {"frequency_cm-1": 108, "symmetry": "Au", "relative_intensity": 3, "raman_active": false, "kinetic_energy": "Se 78%"}, {"frequency_cm-1": 112, "symmetry": "Ag", "relative_intensity": null, "raman_active": true, "kinetic_energy": "Se 88%"}, {"frequency_cm-1": 114, "symmetry": "Au", "relative_intensity": 5, "raman_active": false, "kinetic_energy": "Se 64%, Zn 23%"}, {"frequency_cm-1": 116, "symmetry": "Ag", "relative_intensity": null, "raman_active": true, "kinetic_energy": "Se 86%"}, {"frequency_cm-1": 119, "symmetry": "Ag", "relative_intensity": null, "raman_active": true, "kinetic_energy": "Se 56%, Zn 39%"}, {"frequency_cm-1": 137, "symmetry": "Au", "relative_intensity": 0, "raman_active": false, "kinetic_energy": "Se 91%"}, {"frequency_cm-1": 142, "symmetry": "Ag", "relative_intensity": null, "raman_active": true, "kinetic_energy": "Se 89%"}, {"frequency_cm-1": 145, "symmetry": "Ag", "relative_intensity": null, "raman_active": true, "kinetic_energy": "Se 87%"}, {"frequency_cm-1": 152, "symmetry": "Au", "relative_intensity": 0, "raman_active": false, "kinetic_energy": "Se 82%"}, {"frequency_cm-1": 155, "symmetry": "Ag", "relative_intensity": null, "raman_active": true, "kinetic_energy": "Se 77%, Zn 15%"}, {"frequency_cm-1": 158, "symmetry": "Au", "relative_intensity": 1, "raman_active": false, "kinetic_energy": "Se 79%"}, {"frequency_cm-1": 161, "symmetry": "Ag", "relative_intensity": null, "raman_active": true, "kinetic_energy": "Se 88%"}, {"frequency_cm-1": 164, "symmetry": "Au", "relative_intensity": 0, "raman_active": false, "kinetic_energy": "Se 66%, P 20%"}, {"frequency_cm-1": 170, "symmetry": "Ag", "relative_intensity": null, "raman_active": true, "kinetic_energy": "Se 66%, Zn 31%"}, {"frequency_cm-1": 175, "symmetry": "Au", "relative_intensity": 0, "raman_active": false, "kinetic_energy": "Se 78%"}, {"frequency_cm-1": 177, "symmetry": "Ag", "relative_intensity": null, "raman_active": true, "kinetic_energy": "Se 96%"}, {"frequency_cm-1": 191, "symmetry": "Au", "relative_intensity": 54, "raman_active": false, "kinetic_energy": "Se 54%, Zn 42%"}, {"frequency_cm-1": 195, "symmetry": "Au", "relative_intensity": 20, "raman_active": false, "kinetic_energy": "Se 64%, Zn 33%"}, {"frequency_cm-1": 199, "symmetry": "Ag", "relative_intensity": null, "raman_active": true, "kinetic_energy": "Zn 57%, Se 43%"}, {"frequency_cm-1": 210, "symmetry": "Ag", "relative_intensity": null, "raman_active": true, "kinetic_energy": "Zn 51%, Se 48%"}, {"frequency_cm-1": 216, "symmetry": "Au", "relative_intensity": 3, "raman_active": false, "kinetic_energy": "Se 59%, Zn 40%"}, {"frequency_cm-1": 220, "symmetry": "Ag", "relative_intensity": null, "raman_active": true, "kinetic_energy": "Se 92%"}, {"frequency_cm-1": 223, "symmetry": "Ag", "relative_intensity": null, "raman_active": true, "kinetic_energy": "Se 94%"}, {"frequency_cm-1": 305, "symmetry": "Au", "relative_intensity": 19, "raman_active": false, "kinetic_energy": "P 61%, Se 37%"}, {"frequency_cm-1": 316, "symmetry": "Au", "relative_intensity": 2, "raman_active": false, "kinetic_energy": "P 60%, Se 37%"}, {"frequency_cm-1": 431, "symmetry": "Ag", "relative_intensity": null, "raman_active": true, "kinetic_energy": "P 87%", "motion": "stretches P–Se"}, {"frequency_cm-1": 435, "symmetry": "Au", "relative_intensity": 100, "raman_active": false, "kinetic_energy": "P 82%, Se 17%", "motion": "stretches P–Se"}, {"frequency_cm-1": 440, "symmetry": "Ag", "relative_intensity": null, "raman_active": true, "kinetic_energy": "P 86%", "motion": "stretches P–Se"}, {"frequency_cm-1": 447, "symmetry": "Ag", "relative_intensity": null, "raman_active": true, "kinetic_energy": "P 91%", "motion": "stretches P–Se and P–P"}, {"frequency_cm-1": 453, "symmetry": "Au", "relative_intensity": 21, "raman_active": false, "kinetic_energy": "P 81%, Se 18%", "motion": "stretches P–Se"}, {"frequency_cm-1": 455, "symmetry": "Ag", "relative_intensity": null, "raman_active": true, "kinetic_energy": "P 92%", "motion": "stretches P–P and P–Se"}, {"frequency_cm-1": 468, "symmetry": "Au", "relative_intensity": 52, "raman_active": false, "kinetic_energy": "P 80%, Se 19%", "motion": "stretches P–Se"}, {"frequency_cm-1": 486, "symmetry": "Au", "relative_intensity": 69, "raman_active": false, "kinetic_energy": "P 80%, Se 20%", "motion": "stretches P–Se"}, {"frequency_cm-1": 490, "symmetry": "Ag", "relative_intensity": null, "raman_active": true, "kinetic_energy": "P 88%", "motion": "stretches P–Se"}, {"frequency_cm-1": 507, "symmetry": "Ag", "relative_intensity": null, "raman_active": true, "kinetic_energy": "P 86%", "motion": "stretches P–Se"}]}, "ground_state": {"method": "r²SCAN+rVV10", "program": "dft", "energy_above_hull_meV_per_atom": 0, "magnetic_order": "none"}, "notes_on_the_results": {"notes": ["The Born charges, as means over directions and each element's atoms, are 1.27 for Rb, 1.73 for Zn, 1.74 for P and −1.29 for Se. A line's dipole needn't follow from the mean Born charges, since their principal values run from 1.07 to 2.90 for Zn, from 0.60 to 2.52 for P and from −2.46 to −0.68 for Se."]}, "run_times": {"this_property": ["r²SCAN+rVV10 finite-difference Γ-point phonons with their ground state (22 atoms, 32 k-points): 22 min on 16 vCPUs (Intel Xeon).", "r²SCAN DFPT permittivity and Born charges with their ground state (22 atoms, 32 k-points, further k-points of its own for the field's response): 93 s on 16 vCPUs (Intel Xeon).", "Together these used 6.3 vCPU-hours."]}}